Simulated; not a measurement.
{"formula": "Y2C3", "space_group": "I-43d", "property": "core-level binding energy in X-ray photoemission", "of": {"line": "Y 3d5/2"}, "method": {"name": "HSE06 without the valence electrons' spin–orbit coupling, with a core electron lifted to the Fermi level on one atom in a supercell of 40 atoms, and the valence electrons relaxed (ΔSCF)", "program": "dft", "known_error": "In our tests without moments, this calculation in HSE06 put 15 measured lines of elements past Ti too low by 0.4 to 2.8 eV, so only differences between one element's crystals should be set against measurements."}, "notes": ["The energies are the calculation's own, with no measured line to set their scale. In the supercell, the DFT code's search for a lower state of the electrons was off. Satellites, vibrations and surfaces are left out."], "structure": {"cell": {"a": 8.243}, "sites": [["Y", "16c", 0.0501, 0.0501, 0.0501], ["C", "24d", 0.2944, 0, 0.25]], "relaxed_in": "r²SCAN", "starting_structure": "a calculated one from the Materials Project"}, "values": {"binding_energy_from_the_fermi_level_eV": 154.75, "counted_from": "the Fermi level"}, "ground_state": {"method": "r²SCAN", "program": "dft", "energy_above_hull_meV_per_atom": 70, "magnetic_order": "none"}, "notes_on_the_results": {"notes": ["The same calculation in plain r²SCAN gives 156.17 eV. Part of that difference is the core's own, and alike in all of the element's crystals."]}, "run_times": {"this_property": ["HSE06 single point (20 atoms, 108 k-points): 71 s on 16 vCPUs (AMD EPYC).", "HSE06 ΔSCF core-level binding energy from a ground state and a spin-polarised core-hole run (40 atoms, 54 k-points): 11 min on 32 vCPUs (AMD EPYC).", "r²SCAN single point (20 atoms, 108 k-points): 14 s on 4 vCPUs (AMD EPYC).", "r²SCAN ΔSCF core-level binding energy from a ground state and a spin-polarised core-hole run (40 atoms, 54 k-points): 46 s on 16 vCPUs (AMD EPYC).", "Together these used 6.3 vCPU-hours."]}}